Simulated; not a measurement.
{"formula": "NaAgZr2F11", "space_group": "P-1", "property": "electronic permittivity and Born charges", "method": {"name": "HSE06 perturbation theory, with the ions held, on the structure from r²SCAN, in its magnetic order", "program": "dft", "known_error": "In our tests of HSE06 on 15 magnetic insulators, beside four in which it gave no value or didn't finish, the electronic permittivity was typically 6% from the measured one, and no crystal's mean error was much over 10%, except in two compounds of Eu, whose values were 20 and 51% too high, but no tested crystal had a moment on a 4d or 5d metal."}, "notes": ["The indices and the reflectance, at normal incidence, hold well below the gap and above the vibrations, and the polarisability is by Clausius and Mossotti's relation. A single permittivity is a mean over directions, and the single index and the reflectance follow from the mean electronic permittivity. The principal indices are listed lowest first, and the birefringence is their spread.", "Tensors have x along a and y in the plane of a and b, and a Born tensor is that of the atom at its site's listed position, with a row for each direction of the field. An element's sites are numbered in the structure's order.", "The structure's stability wasn't tested in HSE06.", "The remaining notes are on the crystal's structure and ground state.", "r²SCAN can choose the wrong magnetic order, or give one to a crystal that really has none."], "caution": "Some of these results are doubtful; see the notes after them.", "structure": {"cell": {"a": 5.563, "b": 5.894, "c": 7.83, "alpha": 111.41, "beta": 95.78, "gamma": 105.88}, "sites": [["Na", "1a", 0, 0, 0], ["Ag", "1g", 0, 0.5, 0.5], ["Zr", "2i", 0.4906, 0.2631, 0.7695], ["F", "1f", 0.5, 0, 0.5], ["F", "2i", 0.2236, 0.9351, 0.7385], ["F", "2i", 0.2744, 0.5089, 0.3413], ["F", "2i", 0.2248, 0.8069, 0.1163], ["F", "2i", 0.2029, 0.3566, 0.6615], ["F", "2i", 0.3568, 0.3395, 0.0265]], "relaxed_in": "r²SCAN", "starting_structure": "a measured one from the Crystallography Open Database"}, "values": {"electronic_permittivity": 2.26, "refractive_index": 1.5, "principal_refractive_indices": [1.466, 1.507, 1.54], "birefringence": 0.074, "reflectance_below_the_gap": 0.041, "electronic_polarisability_Å3_per_formula_unit": 15.9, "electronic_permittivity_tensor": [[2.33, 0.02, -0.04], [0.02, 2.22, -0.08], [-0.04, -0.08, 2.24]], "born_charges_e": [{"site": "Na", "mean": 1.18, "tensor": [[1.22, -0.05, -0.03], [0.08, 1.22, -0.12], [0.02, -0.08, 1.11]]}, {"site": "Ag", "mean": 2.45, "tensor": [[2.76, -0.04, 0.02], [0.19, 2.35, -0.33], [-0.17, -0.41, 2.23]]}, {"site": "Zr", "mean": 4.8, "tensor": [[4.82, 0.23, -0.16], [-0.19, 4.63, 0.03], [-0.02, -0.03, 4.96]]}, {"site": "F1", "mean": -1.25, "tensor": [[-0.8, 0.11, 0.57], [0.19, -0.83, -0.65], [0.58, -0.49, -2.11]]}, {"site": "F2", "mean": -1.18, "tensor": [[-0.91, -0.5, -0.09], [-0.53, -1.77, -0.34], [-0.07, -0.28, -0.85]]}, {"site": "F3", "mean": -1.23, "tensor": [[-1.43, -0.82, 0.62], [-0.66, -1.28, 0.45], [0.59, 0.5, -0.98]]}, {"site": "F4", "mean": -1.11, "tensor": [[-1.52, 0.43, -0.41], [0.45, -0.88, 0.25], [-0.45, 0.24, -0.94]]}, {"site": "F5", "mean": -1.27, "tensor": [[-1.73, 0.71, -0.66], [0.75, -1.1, 0.44], [-0.65, 0.44, -0.99]]}, {"site": "F6", "mean": -1.2, "tensor": [[-0.82, -0.06, 0.41], [-0.05, -0.96, -0.27], [0.39, -0.38, -1.81]]}]}, "ground_state": {"method": "r²SCAN", "program": "dft", "energy_above_hull_meV_per_atom": 26, "magnetic_order": "ferromagnetic", "kind_of_order_is_decided_in_this_method": false}, "notes_on_the_results": {"notes": ["Where the gap without exact exchange is narrow or closed, as it is here, HSE06's electronic permittivity can be far off.", "The remaining notes are on the crystal's structure and ground state.", "The crystal's relaxation moved far from the starting structure.", "The magnetic order is undecided, since the lowest states are too close to rank with confidence.", "Without a U, the gap in r²SCAN of a compound with moments on an open d shell can be several times too narrow."]}, "run_times": {"this_property": ["HSE06 single point (15 atoms, 48 k-points, spin-polarised): 41 s on 16 vCPUs (AMD EPYC).", "HSE06 DFPT permittivity and Born charges with their ground state (15 atoms, 48 k-points, further k-points of its own for the field's response, spin-polarised): 7.7 min on 32 vCPUs (AMD EPYC).", "Together these used 4.3 vCPU-hours."]}}